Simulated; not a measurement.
{"formula": "Ag2RhF6", "space_group": "P4_2/mnm", "property": "phonon spectrum", "method": {"name": "harmonic phonons by finite displacements in r²SCAN", "program": "Our DFT code for the forces and phonopy 4.13 for the interpolation, with our own scripts for the force constants and sums", "known_error": "In our tests of r²SCAN, 11 of 136 crystals with a measured structure had an imaginary mode, and in 7 crystals whose lowest mode was at 20i to 73i cm⁻¹, VASP's lay within 9 cm⁻¹ of it."}, "notes": ["The force constants are from frozen waves at 6 distinct wavevectors, on a superlattice that is at least 10 Å across. The softest waves were calculated again with more k-points.", "The electrons are smeared by 0.15 eV, which weakens any anomaly that comes from the Fermi surface.", "The zone's boundary is listed only where a wave doubles the cell.", "The k-points can move a metal's low modes far: in our tests a denser mesh raised one by half in one metal, and made a large imaginary one real in another.", "The spectrum is that of this magnetic state, and weak moments that the real metal lacks could hide an instability.", "The dispersion's lines are in the reciprocal axes of the conventional cell, and run from Γ up to the wave that doubles the primitive cell. A point with * is interpolated, which is least sure for the lowest branches, and can make a real mode imaginary.", "A negative frequency is an imaginary one.", "The remaining notes are on the crystal's structure and ground state.", "Without a U, r²SCAN can turn an insulating oxide or halide with moments into a metal.", "r²SCAN can give a metal moments that are too large, or that the real one lacks, and can choose the wrong order."], "caution": "Some of these results are doubtful; see the notes after them.", "values": {"has_imaginary_modes": true, "most_imaginary_frequency_cm-1": -45, "most_imaginary_at": "Γ", "highest_frequency_cm-1": 545, "optical_frequencies_at_gamma_cm-1": [-45, -30, 8, 8, 40, 40, 69, 80, 80, 93, 93, 118, 118, 122, 124, 124, 145, 145, 152, 177, 178, 192, 194, 196, 196, 233, 233, 238, 238, 239, 239, 261, 261, 274, 282, 285, 292, 328, 339, 424, 424, 431, 467, 469, 474, 487, 514, 516, 516, 528, 528], "frequencies_at_zone_boundary_cm-1": {"Z": [-38, -38, 11, 11, 16, 16, 47, 47, 66, 66, 68, 68, 98, 98, 106, 106, 113, 113, 145, 145, 150, 150, 177, 177, 193, 193, 200, 200, 225, 225, 234, 234, 242, 242, 265, 265, 277, 277, 289, 289, 334, 334, 424, 424, 447, 447, 472, 472, 505, 505, 518, 518, 526, 526], "M": [-19, -19, 34, 34, 44, 44, 50, 50, 63, 63, 76, 76, 98, 98, 118, 118, 121, 121, 141, 141, 145, 145, 166, 166, 172, 172, 193, 193, 235, 235, 240, 240, 250, 250, 266, 266, 276, 276, 278, 278, 344, 344, 436, 436, 441, 441, 488, 488, 489, 489, 520, 520, 533, 533], "R": [17, 17, 29, 29, 50, 50, 62, 62, 73, 73, 78, 78, 90, 90, 107, 107, 111, 111, 123, 123, 156, 156, 172, 172, 175, 175, 181, 181, 219, 219, 248, 248, 249, 249, 254, 254, 283, 283, 285, 285, 347, 347, 399, 399, 453, 453, 477, 477, 495, 495, 522, 522, 544, 544], "A": [21, 21, 39, 39, 50, 50, 50, 50, 67, 67, 78, 78, 99, 99, 104, 104, 112, 112, 145, 145, 149, 149, 166, 166, 172, 172, 198, 198, 231, 231, 242, 242, 242, 242, 271, 271, 274, 274, 281, 281, 343, 343, 436, 436, 441, 441, 487, 487, 491, 491, 523, 523, 531, 531], "X": [30, 30, 32, 32, 34, 34, 43, 43, 76, 76, 85, 85, 90, 90, 106, 106, 112, 112, 138, 138, 147, 147, 173, 173, 176, 176, 181, 181, 219, 219, 246, 246, 250, 250, 258, 258, 280, 280, 285, 285, 346, 346, 400, 400, 453, 453, 474, 474, 498, 498, 522, 522, 544, 544]}, "dispersion_cm-1": {"(ζ, 0, 0)": {"ζ = 0": [-45, -30, 0, 0, 0, 8, 8, 40, 40, 69, 80, 80, 93, 93, 118, 118, 122, 124, 124, 145, 145, 152, 177, 178, 192, 194, 196, 196, 233, 233, 238, 238, 239, 239, 261, 261, 274, 282, 285, 292, 328, 339, 424, 424, 431, 467, 469, 475, 487, 514, 516, 516, 528, 528], "ζ = 1/4*": [-27, 9, 11, 28, 30, 32, 32, 51, 52, 56, 84, 86, 87, 87, 113, 116, 123, 126, 132, 138, 138, 152, 176, 176, 185, 186, 187, 187, 225, 227, 241, 242, 243, 245, 258, 260, 280, 283, 284, 287, 335, 344, 409, 413, 445, 460, 465, 473, 505, 509, 510, 521, 535, 538], "ζ = 1/2": [30, 30, 32, 32, 34, 34, 43, 43, 76, 76, 85, 85, 90, 90, 106, 106, 112, 112, 138, 138, 147, 147, 173, 173, 176, 176, 181, 181, 219, 219, 246, 246, 250, 250, 258, 258, 280, 280, 285, 285, 346, 346, 400, 400, 453, 453, 474, 474, 498, 498, 522, 522, 544, 544]}, "(ζ, ζ, 0)": {"ζ = 0": [-45, -30, 0, 0, 0, 8, 8, 40, 40, 69, 80, 80, 93, 93, 118, 118, 122, 124, 124, 145, 145, 152, 177, 178, 192, 194, 196, 196, 233, 233, 238, 238, 239, 239, 261, 261, 274, 282, 285, 292, 328, 339, 424, 424, 431, 467, 469, 475, 487, 514, 516, 516, 528, 528], "ζ = 1/4*": [-12, 15, 15, 18, 32, 41, 45, 49, 58, 78, 78, 85, 88, 94, 106, 111, 117, 123, 138, 139, 144, 149, 174, 175, 177, 179, 181, 194, 222, 237, 240, 242, 245, 245, 258, 263, 278, 280, 285, 285, 336, 349, 398, 431, 445, 455, 466, 483, 495, 506, 517, 523, 530, 543], "ζ = 1/2": [-19, -19, 34, 34, 44, 44, 50, 50, 63, 63, 76, 76, 98, 98, 118, 118, 121, 121, 141, 141, 145, 145, 166, 166, 172, 172, 193, 193, 235, 235, 240, 240, 250, 250, 266, 266, 276, 276, 278, 278, 344, 344, 436, 436, 441, 441, 488, 488, 489, 489, 520, 520, 533, 533]}, "(0, 0, ζ)": {"ζ = 0": [-45, -30, 0, 0, 0, 8, 8, 40, 40, 69, 80, 80, 93, 93, 118, 118, 122, 124, 124, 145, 145, 152, 177, 178, 192, 194, 196, 196, 233, 233, 238, 238, 239, 239, 261, 261, 274, 282, 285, 292, 328, 339, 424, 424, 431, 467, 469, 475, 487, 514, 516, 516, 528, 528], "ζ = 1/4*": [-43, -32, 7, 7, 14, 14, 36, 43, 43, 73, 73, 76, 99, 99, 102, 114, 116, 116, 141, 145, 145, 153, 177, 178, 193, 194, 198, 198, 230, 230, 234, 234, 242, 242, 264, 264, 275, 280, 286, 292, 330, 338, 424, 424, 436, 459, 470, 474, 495, 512, 516, 516, 527, 527], "ζ = 1/2": [-38, -38, 11, 11, 16, 16, 47, 47, 66, 66, 68, 68, 98, 98, 106, 106, 113, 113, 145, 145, 150, 150, 177, 177, 193, 193, 200, 200, 225, 225, 234, 234, 242, 242, 265, 265, 277, 277, 289, 289, 334, 334, 424, 424, 447, 447, 472, 472, 505, 505, 518, 518, 526, 526]}}, "density_of_states": {"bin_width_cm-1": 40, "percent_of_modes": [8, 11, 12, 8, 11, 5, 12, 6, 4, 1, 3, 7, 7, 5], "percent_imaginary": 1.2}, "mean_frequency_cm-1": null, "zero_point_energy_meV_per_atom": null, "vibrational_entropy_J_per_K_mol_atoms": null, "isochoric_heat_capacity_J_per_K_mol_atoms": null}, "structure": {"cell": {"a": 5.062, "c": 10.425}, "sites": [["Ag", "4e", 0, 0, 0.3369], ["Rh", "2a", 0, 0, 0], ["F", "4f", 0.2708, 0.2708, 0], ["F", "8j", 0.3196, 0.3196, 0.3592]], "relaxed_in": "r²SCAN", "starting_structure": "a calculated one from the Open Quantum Materials Database"}, "ground_state": {"method": "r²SCAN", "program": "our DFT code", "energy_above_hull_meV_per_atom": 0, "magnetic_order": "ferromagnetic"}, "notes_on_the_results": {"notes": ["There are imaginary modes at 3 of the 6 wavevectors that were calculated. The lowest calculated mode is 45i cm⁻¹ at Γ. It has 100% of its kinetic energy on F, and moves the atoms mostly perpendicular to c. F moves furthest. So in r²SCAN the crystal would distort at 0 K, but that functional can invent such a mode in a magnetic metal. In our test it gave a stable ferromagnet (hcp Co) a mode of about 250i cm⁻¹ in two codes, where PBEsol has a real one at 266 cm⁻¹.", "The sums over the modes don't count as values, since they need every mode to be real. With every imaginary mode, which is 1.2% of all, taken as a real one of the same size, the sums over the zone give a mean frequency of 230 cm⁻¹, a zero-point energy of 42.7 meV per atom, and at 298 K an entropy of 32.4 and a heat capacity of 21.8 J/(K·mol of atoms). The lowest gap in the spectrum runs from 156 to 166 cm⁻¹.", "It's calculated as a metal, without LO–TO splitting, so if the real crystal has a gap, the top of each band of modes may be too low.", "The forces are those of its calculated ferromagnetic order at 0 K.", "The remaining notes are on the crystal's structure and ground state.", "The ground state leaves out spin–orbit coupling, which is strong on Rh, and can change or remove the moments, and with them the order and any gap."]}, "run_times": {"this_property": ["Our DFT code, r²SCAN single point (18 atoms, 144 k-points, spin-polarised): 51 s on 4 vCPUs (AMD EPYC).", "Our DFT code, r²SCAN single point, 83 runs (spin-polarised): from 30 s (18 atoms, 512 k-points) to 10 min (36 atoms, 256 k-points) on 16 vCPUs, summing to 4.1 h.", "phonopy, phonon spectrum and thermal properties from given force constants (18 atoms): 2 s on 4 vCPUs (AMD EPYC).", "phonopy, phonon density of states from given force constants (18 atoms): 2 s on 4 vCPUs (AMD EPYC).", "phonopy, phonon dispersion from given force constants (18 atoms): 2 s on 4 vCPUs (AMD EPYC).", "Together these used 66 vCPU-hours."]}}